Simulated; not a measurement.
{"formula": "C22H17As", "space_group": "P2_1", "property": "effective masses", "method": {"name": "r²SCAN+rVV10 without spin–orbit coupling or phonons, as the bare bands' conductivity masses, averaged over each edge's carriers at 300 K", "program": "The DFT code and BoltzTraP2 26.3.1"}, "notes": ["A carrier's mass is the harmonic mean over directions.", "The distance to the next band is the least at one k-point, among the states within 0.1 eV of the edge.", "A density-of-states mass gives the effective density of states at 300 K, and can lie under the conductivity mass where a band isn't parabolic.", "Values are capped at 50 mₑ. A heavier mass is only rough, and the interpolation's noise can make it far too light.", "Coordinates of k are in the reciprocal axes of the conventional cell.", "The remaining notes are on the crystal's structure and ground state.", "In a crystal of molecules, the gap in r²SCAN+rVV10 was typically 35 to 45% narrower than by G₀W₀ in our tests."], "caution": "Some of these results are doubtful; see the notes after them.", "values": {"electron_mass_mₑ": 3.0, "electron_masses_by_direction_mₑ": {"along b": 1.0, "at 9° from the normal to the ab plane": "over 50", "at 9° from a": "over 50"}, "electron_density_of_states_mass_mₑ": 8.2, "effective_density_of_conduction_states_at_300_K_per_cm3": 5.9e+20, "conduction_bottom_at": "near k = (0.21, 0.45, 0.37)", "distance_to_the_next_conduction_band_eV": 0.0, "hole_mass_mₑ": 19, "hole_masses_by_direction_mₑ": {"at 9° from [101]": 8.9, "along b": 33, "at 11° from [10−1]": "over 50"}, "hole_density_of_states_mass_mₑ": 9.8, "effective_density_of_valence_states_at_300_K_per_cm3": 7.7e+20, "valence_top_at": "zone-boundary point k = (0, 0, 0.5)", "distance_to_the_next_valence_band_eV": 0.0}, "structure": {"cell": {"a": 12.034, "b": 5.79, "c": 12.296, "beta": 114.77}, "sites": [["C", "2a", 0.0236, 0, 0.3016], ["C", "2a", 0.0207, 0.1919, 0.3644], ["C", "2a", 0.0375, 0.2532, 0.8802], ["C", "2a", 0.0492, 0.4586, 0.8252], ["C", "2a", 0.0995, 0.1955, 0.49], ["C", "2a", 0.1061, 0.2156, 1.0018], ["C", "2a", 0.1336, 0.6244, 0.8967], ["C", "2a", 0.1717, 0.0074, 0.537], ["C", "2a", 0.1887, 0.3823, 0.071], ["C", "2a", 0.2023, 0.5864, 0.0177], ["C", "2a", 0.2506, 0.9677, 0.6624], ["C", "2a", 0.2593, 0.1295, 0.7511], ["C", "2a", 0.271, 0.7731, 0.3748], ["C", "2a", 0.2967, 0.9586, 0.3169], ["C", "2a", 0.3185, 0.7627, 0.6998], ["C", "2a", 0.3317, 0.0873, 0.8712], ["C", "2a", 0.3474, 0.5802, 0.4065], ["C", "2a", 0.3913, 0.7214, 0.82], ["C", "2a", 0.398, 0.9508, 0.2903], ["C", "2a", 0.3983, 0.8827, 0.9064], ["C", "2a", 0.4497, 0.5737, 0.3808], ["C", "2a", 0.4744, 0.7582, 0.3219], ["H", "2a", 0.0268, 0.6215, 0.1726], ["H", "2a", 0.0389, 0.8378, 0.6758], ["H", "2a", 0.0945, 0.0559, 0.042], ["H", "2a", 0.0985, 0.3442, 0.5434], ["H", "2a", 0.1456, 0.7845, 0.8574], ["H", "2a", 0.2075, 0.289, 0.7262], ["H", "2a", 0.2425, 0.3564, 0.166], ["H", "2a", 0.2371, 0.1084, 0.2929], ["H", "2a", 0.2666, 0.7166, 0.0714], ["H", "2a", 0.313, 0.6335, 0.6337], ["H", "2a", 0.3276, 0.4342, 0.4509], ["H", "2a", 0.3338, 0.2131, 0.9375], ["H", "2a", 0.4173, 0.0956, 0.2448], ["H", "2a", 0.441, 0.56, 0.8465], ["H", "2a", 0.4527, 0.8455, 1.0002], ["H", "2a", 0.4467, 0.2508, 0.6993], ["H", "2a", 0.5096, 0.4243, 0.4068], ["As", "2a", 0.1287, 0.7712, 0.4127]], "relaxed_in": "r²SCAN+rVV10", "starting_structure": "a measured one from the Crystallography Open Database"}, "ground_state": {"method": "r²SCAN+rVV10", "program": "dft", "energy_above_hull_meV_per_atom": 193, "magnetic_order": "none"}, "notes_on_the_results": {"notes": ["Electrons, whose edge lies at a point near k = (0.21, 0.45, 0.37): 1.01 mₑ along b, 110 at 9° from the normal to the ab plane and 240 at 9° from a, with a harmonic mean of 2.98. Their density-of-states mass, with all bands and valleys, is 8.22 mₑ. At the edge's own wavevector, the next band lies 0.03 eV higher. Among the states within 0.1 eV of the edge, that vertical distance falls to zero.", "Holes, whose edge lies at the zone-boundary point k = (0, 0, 0.5): 8.94 mₑ at 9° from [101], 33.0 along b and 58 at 11° from [10−1], with a harmonic mean of 18.8. Their density-of-states mass, with all bands and valleys, is 9.81 mₑ. At the edge's own wavevector, the next band lies 0.10 eV lower. Among the states within 0.1 eV of the edge, that vertical distance falls to zero.", "The remaining notes are on the crystal's structure and ground state.", "Its volume ends 7% smaller than in the measured structure from which it began. The calculation leaves out thermal and zero-point expansion."], "on_the_method": {"known_error": "We have no test on crystals of molecules or on bands as narrow as its holes', whose masses depend strongly on the functional, and whose real carriers often hop as small polarons."}}, "run_times": {"this_property": ["r²SCAN+rVV10 single point with band energies, 7 runs (80 atoms, 12 k-points): from 19 s (bands at 1 k-point) to 3.3 min (bands at 320 k-points) on 16 vCPUs (Intel Xeon), summing to 11 min.", "BoltzTraP2, band interpolation and Boltzmann transport (80 atoms, 4 bands, 533 irreducible k-points): 10 s on 4 vCPUs (AMD EPYC).", "Together these used 3.0 vCPU-hours."]}}